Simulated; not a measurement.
{"formula": "K4IrO4", "space_group": "C2/m", "property": "Bader charges", "method": {"name": "r²SCAN, with Bader's analysis of the density", "program": "our DFT code", "known_error": "In our tests on over 100 crystals, our DFT code's and VASP's mean charges of an element differed by 0.01 e in the median, and by about 0.3 e at most, in perchlorates, where our DFT code's match a calculation with all the electrons."}, "notes": ["A Bader charge is not an oxidation state: in a salt it's usually smaller, and in an alloy it also counts how the atoms share the space.", "Our own script averages the atoms' charges, and gives any maximum of the density on a bond between two like atoms of a non-metal or metalloid to those atoms.", "The values leave out spin–orbit coupling.", "The remaining notes are on the crystal's structure and ground state.", "With spin–orbit coupling a gap in r²SCAN is usually too narrow, so it needn't be nearer the real one than the gap without.", "The magnetic orders were compared without spin–orbit coupling, which is strong on Ir, and can change which is lowest.", "r²SCAN can choose the wrong magnetic order, or give one to a crystal that really has none."], "caution": "The crystal's structure or ground state is in some doubt; see the notes after the results.", "values": {"mean_charges_e": {"K": 0.82, "Ir": 1.35, "O": -1.16}, "mean_basin_volumes_Å3": {"K": 20.0, "Ir": 19.6, "O": 17.1}}, "structure": {"cell": {"a": 9.13, "b": 6.313, "c": 6.134, "beta": 105.58}, "sites": [["K", "4i", 0.192, 0, 0.586], ["K", "4i", 0.3783, 0, 0.1382], ["Ir", "2a", 0, 0, 0], ["O", "8j", 0.1102, 0.2137, 0.1993]], "relaxed_in": "r²SCAN", "starting_structure": "a calculated one from the Materials Project"}, "ground_state": {"method": "r²SCAN", "program": "our DFT code", "energy_above_hull_meV_per_atom": 0, "magnetic_order": "antiferromagnetic"}, "notes_on_the_results": {"notes": ["The remaining notes are on the crystal's structure and ground state.", "Without a U, the gap in r²SCAN of a compound with moments on an open d shell can be several times too narrow."]}, "run_times": {"this_property": ["Our DFT code, r²SCAN single point with Bader charges (18 atoms, 120 k-points, spin-polarised): 41 s on 16 vCPUs (AMD EPYC)."]}}